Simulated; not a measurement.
{"formula": "Sr2Mg3Zn4", "space_group": "Cmce", "property": "Bader charges", "method": {"name": "r²SCAN, with Bader's analysis of the density", "program": "our DFT code", "known_error": "In our tests on over 100 crystals, our DFT code's and VASP's mean charges of an element differed by 0.01 e in the median, and by about 0.3 e at most, in perchlorates, where our DFT code's match a calculation with all the electrons."}, "notes": ["Sites are numbered by element in the order of the structure's list, and are given only where an element's atoms differ by 0.05 e or more.", "A Bader charge is not an oxidation state: in a salt it's usually smaller, and in an alloy it also counts how the atoms share the space.", "Our own script averages the atoms' charges, and gives any maximum of the density on a bond between two like atoms of a non-metal or metalloid to those atoms.", "Electrons between the atoms, as in an electride, count as an atom's unless the density has a maximum there."], "structure": {"cell": {"a": 6.328, "b": 17.596, "c": 7.637}, "sites": [["Sr", "8f", 0, 0.1008, 0.4003], ["Mg", "4a", 0, 0, 0], ["Mg", "8e", 0.25, 0.2643, 0.25], ["Zn", "8e", 0.25, 0.4263, 0.25], ["Zn", "8f", 0, 0.1592, 0.9897]], "relaxed_in": "r²SCAN", "starting_structure": "a calculated one from the Alexandria database"}, "values": {"mean_charges_e": {"Sr": 1.26, "Mg": 1.19, "Zn": -1.52}, "charges_of_unlike_sites_e": {"Mg1": 1.29, "Mg2": 1.15, "Zn1": -1.2, "Zn2": -1.85}, "mean_basin_volumes_Å3": {"Sr": 21.3, "Mg": 11.1, "Zn": 34.2}}, "ground_state": {"method": "r²SCAN", "program": "our DFT code", "energy_above_hull_meV_per_atom": 71, "magnetic_order": "none"}, "run_times": {"this_property": ["Our DFT code, r²SCAN single point with Bader charges (18 atoms, 216 k-points): 23 s on 16 vCPUs (Intel Xeon)."]}}